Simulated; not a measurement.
{"formula": "Na3ZnIn3Cl8", "space_group": "R-3m", "property": "effective masses", "method": {"name": "r²SCAN+rVV10 without spin–orbit coupling or phonons, as the bare bands' conductivity masses, averaged over each edge's carriers at 300 K", "program": "The DFT code and BoltzTraP2 26.3.1", "known_error": "In our tests against HSE06 with spin–orbit coupling, r²SCAN's mean masses were 8% off for the electrons of 12 semiconductors and 13% off for the holes of nine, which were mostly too light."}, "notes": ["A carrier's mass is the harmonic mean over directions.", "The distance to the next band is the least at one k-point, among the states within 0.1 eV of the edge.", "Spin–orbit coupling on its heavy atoms can change the masses markedly.", "Coordinates of k are in the reciprocal axes of the conventional cell.", "The remaining notes are on the crystal's structure and ground state.", "The gap of a halide in r²SCAN+rVV10 is typically 25 to 35% too narrow, by our tests."], "structure": {"cell": {"a": 7.88, "c": 22.261}, "sites": [["Na", "9d", 0.5, 0, 0.5], ["Zn", "3b", 0, 0, 0.5], ["In", "9e", 0.5, 0, 0], ["Cl", "6c", 0, 0, 0.2359], ["Cl", "18h", 0.15, 0.85, 0.5639]], "relaxed_in": "r²SCAN+rVV10", "starting_structure": "a calculated one from the Alexandria database"}, "values": {"electron_mass_mₑ": 0.65, "electron_masses_by_direction_mₑ": {"in the ab plane": 0.58, "along c": 0.83}, "electron_density_of_states_mass_mₑ": 0.63, "effective_density_of_conduction_states_at_300_K_per_cm3": 1.3e+19, "conduction_bottom_at": "Γ", "distance_to_the_next_conduction_band_eV": 0.45, "hole_mass_mₑ": 1.3, "hole_masses_by_direction_mₑ": {"in the ab plane": 4.6, "along c": 0.54}, "hole_density_of_states_mass_mₑ": 2.6, "effective_density_of_valence_states_at_300_K_per_cm3": 1.1e+20, "valence_top_at": "zone-boundary point k = (0, 0, 1.5)", "distance_to_the_next_valence_band_eV": 0.0}, "ground_state": {"method": "r²SCAN+rVV10", "program": "dft", "energy_above_hull_meV_per_atom": 67, "magnetic_order": "none"}, "run_times": {"this_property": ["r²SCAN+rVV10 single point with band energies, 5 runs (15 atoms, 25 k-points): from 7 s (bands at 24 k-points) to 30 s (bands at 229 k-points) on 16 vCPUs (Intel Xeon), summing to 1.9 min.", "BoltzTraP2, band interpolation and Boltzmann transport (15 atoms, 4 bands, 366 irreducible k-points): 3 s on 4 vCPUs (AMD EPYC).", "Together these used 30 vCPU-minutes."]}}